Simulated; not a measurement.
{"formula": "C11H10N2O2S2", "space_group": "P-1", "property": "spin–orbit splittings at the band edges", "method": {"name": "r²SCAN with spin–orbit coupling", "program": "dft", "known_error": "In our tests on 11 semiconductors with no atom heavier than tellurium, r²SCAN's split-off energies were typically 5% under the measured ones (in Carrier and Wei, arXiv:cond-mat/0403409), while its gaps are usually too narrow, and its spin splittings have had only one test against measurement (Sakano et al., arXiv:1205.3005)."}, "notes": ["The bands, and so the gap, were made self-consistent with spin–orbit coupling, with no atom moved.", "The crystal has an inversion, which with time reversal keeps every level twofold, so no band's spins are split.", "Coordinates of k are in the reciprocal axes of the conventional cell.", "The remaining notes are on the crystal's structure and ground state.", "In a crystal of molecules, the gap in r²SCAN+rVV10 was typically 35 to 45% narrower than by G₀W₀ in our tests."], "structure": {"cell": {"a": 7.915, "b": 7.934, "c": 8.954, "alpha": 81.49, "beta": 76.74, "gamma": 82.61}, "sites": [["C", "2i", 0.0324, 0.4123, 0.293], ["C", "2i", 0.0447, 0.113, 0.1621], ["C", "2i", 0.058, 0.869, 0.6908], ["C", "2i", 0.0643, 0.7173, 0.626], ["C", "2i", 0.1372, 0.1506, 0.6649], ["C", "2i", 0.1348, 0.3981, 0.1437], ["C", "2i", 0.1381, 0.2461, 0.0809], ["C", "2i", 0.2333, 0.5439, 0.0647], ["C", "2i", 0.3288, 0.5529, 0.9022], ["C", "2i", 0.4134, 0.6972, 0.8256], ["C", "2i", 0.4483, 1, 0.2689], ["H", "2i", 0.0005, 0.2008, 0.6955], ["H", "2i", 0.0302, 0.5283, 0.3438], ["H", "2i", 0.0557, -0.0045, 0.1113], ["H", "2i", 0.1457, 0.7053, 0.512], ["H", "2i", 0.1937, 0.135, 0.7669], ["H", "2i", 0.2091, 0.2371, 0.5741], ["H", "2i", 0.2173, 0.2309, 0.9676], ["H", "2i", 0.3205, 0.0689, 0.3057], ["H", "2i", 0.4319, 0.8789, 0.2326], ["H", "2i", 0.4821, 0.0247, 0.6369], ["O", "2i", 0.1539, 0.9909, 0.604], ["O", "2i", 0.2373, 0.6673, 0.1332], ["N", "2i", 0.3442, 0.4285, 0.8092], ["N", "2i", 0.4295, 0.4609, 0.6709], ["S", "2i", 0.4254, 0.8817, 0.8987], ["S", "2i", 0.4974, 0.3405, 0.359]], "relaxed_in": "r²SCAN+rVV10", "starting_structure": "a measured one from the Crystallography Open Database"}, "values": {"r²SCAN_gap_without_the_coupling_eV": 2.55, "r²SCAN_gap_with_the_coupling_eV": 2.55, "valence_top_at": "near k = (0.58, 0.29, 0.46)", "conduction_bottom_at": "Γ", "valence_spin_splitting_meV": 0, "valence_spin_splitting_coefficient_α_eV_Å": 0, "conduction_spin_splitting_meV": 0, "conduction_spin_splitting_coefficient_α_eV_Å": 0}, "ground_state": {"method": "r²SCAN+rVV10", "program": "dft", "energy_above_hull_meV_per_atom": 284, "magnetic_order": "none"}, "notes_on_the_results": {"notes": ["Without the coupling, neither edge is a threefold level that lies clear of the other bands, so no split-off energy is given.", "The remaining notes are on the crystal's structure and ground state.", "Its volume ends 7% smaller than in the measured structure from which it began. The calculation leaves out thermal and zero-point expansion."]}, "run_times": {"this_property": ["r²SCAN single point, 2 runs (54 atoms): 15 s (3×3×3 k-mesh) and 35 s (80 k-points) on 16 vCPUs (Intel Xeon).", "r²SCAN single point with band energies, 2 runs (54 atoms, 3×3×3 k-mesh): 13 s (bands at 60 k-points) and 15 s (bands at 89 k-points) on 16 vCPUs (AMD EPYC).", "r²SCAN+SOC single point with band energies (54 atoms, 3×3×3 k-mesh, with a search for the band edges over many further k-points): 81 s on 16 vCPUs (Intel Xeon).", "Together these used 42 vCPU-minutes."]}}